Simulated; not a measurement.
{"material": "amorphous Fe₇₈B₁₃Ta₉", "nominal_atomic_percent": {"B": 13.0, "Fe": 78.0, "Ta": 9.0}, "how_its_cells_were_made": "The learned potential PET-OMat-S 1.0 cooled 4 melts of about 100 atoms (starting temperature 3300 to 4200 K) at 91 to 110 K/ps, with its pressure corrected to DFT's, to 45% of their starting temperature, and then to 300 K in a few ps. VASP, in r²SCAN at one k-point, with collinear spin from a ferromagnetic start, then relaxed each glass's atoms and volume at 0 K. So fast a quench leaves more disorder than a real glass has, and the composition may really crystallise or unmix.", "cell": "Number 2 of 4. One cell's values scatter about the glass's.", "atoms_in_the_cell": {"B": 13, "Fe": 78, "Ta": 9}, "structure": {"method": "A learned potential's quench, relaxed in r²SCAN by VASP.", "cubic_cell_side_angstrom": 10.507, "positions_angstrom": {"B": [[1.82, 10.22, 0.39], [3.04, 9.12, 3.62], [9.26, 5.33, 6.31], [5.01, 3.79, 3.83], [1.23, 7.45, 6.55], [9.67, 0.27, 5.74], [2.19, 4.53, 6.94], [5.91, 8.67, 9.0], [4.92, 5.79, 8.75], [6.49, 10.03, 4.73], [5.96, 2.03, 9.94], [6.3, 7.83, 2.47], [9.66, 2.05, 0.66]], "Fe": [[4.23, 7.38, 3.22], [4.59, 1.88, 8.27], [3.77, 5.06, 10.32], [9.4, 6.43, 9.97], [9.47, 2.69, 4.27], [3.45, 2.84, 2.42], [10.1, 1.98, 9.09], [3.11, 0.89, 6.47], [3.13, 8.72, 1.43], [4.31, 9.57, 7.73], [3.25, 7.75, 5.55], [9.58, 2.28, 6.74], [1.21, 4.6, 3.44], [1.64, 7.41, 3.34], [9.71, 0.39, 3.61], [8.63, 6.86, 7.56], [2.03, 9.12, 7.4], [9.98, 0.07, 1.22], [3.83, 2.59, 10.5], [0.39, 7.65, 8.56], [9.71, 3.55, 2.11], [5.55, 3.15, 5.94], [4.33, 7.5, 9.76], [1.97, 3.75, 9.19], [9.86, 8.87, 6.97], [8.58, 9.07, 4.95], [0.92, 1.53, 5.12], [10.19, 6.88, 5.17], [7.15, 2.33, 8.01], [2.81, 6.44, 7.89], [3.65, 5.12, 2.94], [0.39, 5.33, 7.8], [2.28, 0.96, 8.92], [7.89, 2.89, 0.08], [3.36, 0.63, 1.78], [0.18, 10.07, 9.32], [5.15, 7.32, 7.33], [6.15, 7.97, 4.57], [0.32, 4.11, 5.73], [8.04, 1.69, 2.31], [8.47, 8.76, 9.33], [6.45, 0.14, 8.88], [10.26, 6.0, 1.89], [1.79, 4.15, 1.18], [4.01, 4.11, 7.81], [10.25, 4.07, 10.37], [5.06, 9.61, 2.86], [6.17, 5.69, 3.24], [6.34, 5.1, 7.42], [5.42, 6.45, 1.1], [1.97, 5.86, 5.37], [7.92, 5.17, 1.0], [1.31, 1.77, 0.51], [8.11, 7.06, 3.3], [7.53, 9.71, 2.77], [8.57, 0.31, 7.67], [5.85, 0.79, 6.5], [8.25, 7.85, 1.1], [9.09, 5.06, 4.02], [2.97, 0.73, 4.04], [5.97, 4.13, 9.57], [9.92, 8.52, 3.01], [1.53, 2.62, 7.25], [0.58, 0.46, 7.19], [6.21, 8.92, 0.56], [2.36, 8.65, 9.58], [6.85, 6.71, 9.43], [7.93, 3.79, 6.03], [8.17, 0.54, 10.34], [1.34, 5.99, 10.0], [7.2, 3.55, 3.8], [4.45, 9.67, 5.24], [2.6, 6.48, 1.38], [7.78, 1.13, 5.15], [1.11, 2.08, 2.85], [7.41, 6.21, 5.54], [6.05, 0.89, 1.19], [1.36, 10.03, 2.54]], "Ta": [[4.69, 5.61, 5.37], [0.48, 8.22, 0.73], [1.1, 9.39, 5.04], [3.0, 3.23, 5.03], [5.74, 3.57, 1.57], [6.95, 8.92, 6.9], [8.5, 4.46, 8.61], [4.28, 10.35, 10.14], [5.45, 1.5, 3.8]]}}, "density": {"method": "The volume that VASP's r²SCAN gave after the learned potential's quench.", "known_error": "Against 31 measured amorphous metals it was 3% high on average, and its root-mean-square error in a change was 9%.", "g_per_cm3": 8.77}}